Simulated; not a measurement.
{"formula": "ZnMn(SeO4)2", "space_group": "I-4m2", "property": "magnetic ordering temperature, exchange couplings and magnons", "method": {"name": "r²SCAN+U (U = 1.7 eV on Mn) fit to collinear orders' energies, with a classical Monte Carlo", "program": "The DFT code and UppASD 6.0.2", "known_error": "On oxides and fluorides with a U it was mostly too low, and came within a quarter of the measured ordering temperature for 7 of 9 in our first test but only 1 of 11 in a second, where it gave 0.1 to 2 times the measured one, and it was far too high for a ferromagnetic iodide."}, "notes": ["These values belong to the calculated collinear order, which may well not be the real one, and another order would have others.", "The couplings are from the energies of collinear orders, with the relaxed crystal held. 6 runs were made, in cells of up to 24 atoms. The k-meshes have 32 to 36 points.", "They are fitted to E = −Σ J e·e over pairs of unit vectors, so a positive J favours parallel spins. There are 3 couplings, out to 6.8 Å, which take in those of longer bonds. They have as many terms as there are energies, so nothing tests the fit.", "The model leaves out anisotropy, which can hold a collinear order against a small gain.", "The Curie–Weiss temperature is much rougher than an ordering temperature, and can have the wrong sign where couplings compete.", "A coupling's neighbours are the number of such pairs that an atom of its first site has, on average.", "With the same couplings, quantum spins S would have mean-field and Curie–Weiss temperatures (S + 1)/S times as large as these classical ones.", "With a U the couplings and magnons may still be too strong. Classical spins order too low, which can hide that in the temperature.", "The remaining notes are on the crystal's structure and ground state.", "In our tests on oxides of divalent Mn or Ni, the gap in r²SCAN with a U was mostly too narrow, by up to 1.8 eV.", "r²SCAN+U can choose the wrong magnetic order, or give one to a crystal that really has none."], "caution": "Some of these results are doubtful; see the notes after them.", "values": {"neel_temperature_K": 11, "mean_field_temperature_K": 24, "curie_weiss_temperature_K": -32, "model_keeps_the_order": false, "magnon_bandwidth_meV": null, "mean_spins_with_what_they_induce_μB": {"Mn": 5.0}, "chief_couplings": [{"pair": "Mn–Mn", "distance_Å": 5.71, "neighbours": 8, "spins": "half opposed", "J_meV": -0.26}, {"pair": "Mn–Mn", "distance_Å": 6.07, "neighbours": 2, "spins": "parallel", "J_meV": -0.01}, {"pair": "Mn–Mn", "distance_Å": 6.84, "neighbours": 4, "spins": "opposed", "J_meV": -1.54}]}, "structure": {"cell": {"a": 6.844, "c": 6.066}, "sites": [["Zn", "2a", 0, 0, 0], ["Mn", "2c", 0, 0.5, 0.25], ["Se", "2b", 0, 0, 0.5], ["Se", "2d", 0, 0.5, 0.75], ["O", "8i", 0.1837, 0, 0.6757], ["O", "8i", 0.314, 0, 0.077]], "relaxed_in": "r²SCAN+U (U = 1.7 eV on Mn)", "starting_structure": "a calculated one from the Alexandria database"}, "ground_state": {"method": "r²SCAN+U", "program": "dft", "energy_above_hull_meV_per_atom": 118, "magnetic_order": "antiferromagnetic"}, "notes_on_the_results": {"notes": ["All of one atom's couplings add up to: Mn +6.14 meV. In such a sum each counts as positive where it favours this order. In the model, parallel spins lie 7.2 meV per spin above this order, with the structure held.", "Cooled in UppASD, the model ends in another collinear order, 0.02 meV per spin below this order. That gain is 0.6% of the cooled state's energy. In that state the Mn–Mn pairs at 5.71 Å that are opposed in this order have a mean cosine of 0.00, and the Mn–Mn pairs at 5.71 Å that are parallel in this order have a mean cosine of 0.00.", "In a classical Monte Carlo (UppASD) the cooled state orders at 11 K, against 24 K in mean field. That state isn't the collinear order that was calculated, but is nearly level with it and has no net moment either, so its temperatures are taken for the crystal's. In one direction its order has next to no stiffness, since its layers or chains are hardly coupled or since couplings cancel, and a lone layer or chain of such spins never quite orders. So the Monte Carlo's figure is only an estimate: the temperature at which the order spreads across the finite sample that was simulated, or across one of its layers. Whether and where the real crystal orders would depend on its anisotropy and on quantum fluctuations, which are left out."]}, "run_times": {"this_property": ["r²SCAN+U single point, 6 runs (24 atoms, spin-polarised): from 21 s (32 k-points) to 27 s (36 k-points) on 4 vCPUs (AMD EPYC), summing to 2.4 min.", "UppASD, classical Heisenberg Monte Carlo temperature scan with the model's ground state (2 spins and 14 couplings per cell, supercells of some thousands of spins): 19 s on 16 vCPUs (Intel Xeon).", "Together these used 15 vCPU-minutes."]}}